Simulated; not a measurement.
{"formula": "Ta2FeCo9", "space_group": "P4/mmm", "property": "electric field gradients and quadrupole couplings", "method": {"name": "r²SCAN", "program": "dft", "known_error": "In our tests on 74 crystals, none a known magnet or with a U, 83 quadrupole couplings lay typically 10% from the measured ones, but small ones can be far off, and in four salts with nearly degenerate d orbitals Fe's Mössbauer splittings were mostly 1.6 to 3 times too large."}, "notes": ["The gradients are for atoms at rest. Vzz is the tensor's principal value of largest size. A coupling is the size of eQVzz/h, for the isotope's tabulated quadrupole moment Q (Stone, IAEA, INDC(NDS)-0833, 2021). A site's number counts its element's sites in the structure's order.", "Spin–orbit coupling is left out, which can move the gradients at and beside Ta. In our tests it moved some heavy elements' by next to nothing, and Bi's in Bi₂Se₃ by over half.", "The gradients are those of the magnetic state, whose order, uneven filling of the orbitals or slight distortion can give a site a gradient or an asymmetry that the structure's symmetry forbids. Where it makes a site's atoms differ, the largest is given. An NQR line leaves out the hyperfine field of that order, which would split it.", "The remaining notes are on the crystal's structure and ground state.", "r²SCAN puts the magnetic metals Cr, Fe and Co too low in energy beside many of their compounds, so one that has been made can seem unstable, most of all where that element is among its competing phases.", "r²SCAN can give a metal moments that are too large, or that the real one lacks, and can choose the wrong order."], "caution": "Some of these results are doubtful; see the notes after them.", "values": {"sites": {"Ta": {"Vzz_1e21_V_per_m2": -0.95, "asymmetry": 0.0, "isotope": "181Ta", "quadrupole_coupling_size_MHz": 72.8, "highest_NQR_line_MHz": 15.6}, "Fe": {"Vzz_1e21_V_per_m2": 0.25, "asymmetry": 0.0}, "Co1": {"Vzz_1e21_V_per_m2": 3.38, "asymmetry": 0.0, "Vzz_axis": "along c", "isotope": "59Co", "quadrupole_coupling_size_MHz": 34.3, "highest_NQR_line_MHz": 7.36}, "Co2": {"Vzz_1e21_V_per_m2": 0.8, "asymmetry": 0.98, "isotope": "59Co", "quadrupole_coupling_size_MHz": 8.11, "highest_NQR_line_MHz": 1.56}, "Co3": {"Vzz_1e21_V_per_m2": -2.8, "asymmetry": 0.0, "Vzz_axis": "along c", "isotope": "59Co", "quadrupole_coupling_size_MHz": 28.4, "highest_NQR_line_MHz": 6.09}, "Co4": {"Vzz_1e21_V_per_m2": 2.05, "asymmetry": 0.93, "Vzz_axis": "at right angles to c", "isotope": "59Co", "quadrupole_coupling_size_MHz": 20.8, "highest_NQR_line_MHz": 4.04}}}, "structure": {"cell": {"a": 3.59, "c": 10.859}, "sites": [["Ta", "2g", 0, 0, 0.3349], ["Fe", "1a", 0, 0, 0], ["Co", "1c", 0.5, 0.5, 0], ["Co", "2e", 0, 0.5, 0.5], ["Co", "2h", 0.5, 0.5, 0.3317], ["Co", "4i", 0, 0.5, 0.1574]], "relaxed_in": "r²SCAN", "starting_structure": "a calculated one from the Alexandria database"}, "ground_state": {"method": "r²SCAN", "program": "dft", "energy_above_hull_meV_per_atom": 64, "magnetic_order": "ferromagnetic"}, "notes_on_the_results": {"notes": ["By Löwdin's projections, Co1's d orbitals hold 7.79 electrons, and dxy + dx²−y² − (dxz + dyz)/2 − dz² is +0.13, with z along the axis of Vzz; Co3's d orbitals hold 7.89 electrons, and dxy + dx²−y² − (dxz + dyz)/2 − dz² is −0.05, with z along the axis of Vzz; Co4's d orbitals hold 7.79 electrons, and dxy + dx²−y² − (dxz + dyz)/2 − dz² is +0.10, with z along the axis of Vzz. These counts move charge from anions to cations, so they compare only between sites with like neighbours, and to about 0.03 electron. A positive imbalance makes Vzz more positive, but uneven p orbitals, which aren't counted, often outweigh it.", "At Ta and Fe, a coarser mesh of k-points may change the gradient by up to a quarter, or by 0.04 × 10²¹ V/m² where it is small.", "Where the asymmetry is near 1, Vzz's sign and axis say little."]}, "run_times": {"this_property": ["r²SCAN single point with electric field gradients, 2 runs (12 atoms, spin-polarised): 27 s (588 k-points) and 95 s (1,296 k-points) on 16 vCPUs.", "r²SCAN single point (12 atoms, 588 k-points, spin-polarised): 30 s on 16 vCPUs (AMD EPYC).", "Together these used 41 vCPU-minutes."]}}